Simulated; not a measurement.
{"formula": "Au5Sn4Sb", "space_group": "R-3m", "property": "optical response and colour of a metal", "method": {"name": "r²SCAN", "program": "dft", "known_error": "In our tests on 21 metals, its reflectance near 633 nm missed the measured one by 4 percentage points in the median, but by 19 to 28 in copper, TiN and AuAl₂, and in an earlier test by 38 in VN."}, "notes": ["The spectrum is that of independent particles, without local fields or spin–orbit coupling. The free electrons' damping isn't calculated, but taken as 0.1 eV. The transitions between bands are smeared by 0.1 eV, and their lifetimes, which would smooth peaks and dips, are left out.", "A reflectance is a flat surface's at normal incidence, and the colour is that of its mirror reflection in daylight. They and ε are means over polarisations. The film is free-standing and has that mean ε, and the sunlight is AM1.5G. The sphere is far smaller than the wavelength, and a value for a range is a mean over photon energy.", "r²SCAN puts the filled d bands of Au too high, so any transitions from them begin too low, in a true metal by some tenths of an eV.", "The lowest plasmon is taken as the first energy at which ε₁ rises through zero with an ε₂ under 2, or under 5 if that zero is sharp. The strongest peak of energy loss can lie far higher. Over 8 eV ε₁ often grazes zero, so the plasmon can be many eV wide, and another zero could have counted. Its energy hasn't been tested against measurement."], "structure": {"cell": {"a": 4.104, "c": 47.374}, "sites": [["Au", "3a", 0, 0, 0], ["Au", "6c", 0, 0, 0.2002], ["Au", "6c", 0, 0, 0.3997], ["Sn", "6c", 0, 0, 0.1002], ["Sn", "6c", 0, 0, 0.3002], ["Sb", "3b", 0, 0, 0.5]], "relaxed_in": "r²SCAN", "starting_structure": "a calculated one from the Alexandria database"}, "values": {"unscreened_plasma_energy_of_free_electrons_eV": 8.32, "least_unscreened_plasma_energy_over_polarisations_eV": 7.96, "polarisation_of_plasmon_and_onset": "none, as they are those of the mean ε", "lowest_plasmon_eV": 10.19, "interband_onset_eV": null, "reflectance_percent": {"450 nm": 83, "550 nm": 82, "633 nm": 82, "650 nm": 82}, "permittivity_at_633_nm": {"ε1": -29, "ε2": 20}, "interband_ε2": {"0.5 eV": 129, "0.75 eV": 50, "1 eV": 27, "1.25 eV": 24, "1.5 eV": 19, "2 eV": 18, "3 eV": 6.2, "5 eV": 3.0}, "plasmonic_quality_−ε1/ε2_at_633_nm": 1.5, "colour_CIELAB": {"L*": 93, "a*": 0, "b*": 0, "C*": 0}, "sunlight_absorbed_by_an_opaque_piece_percent": 14, "daylight_through_a_10_nm_film_percent": 17, "width_of_hyperbolic_range_eV": 0.0, "absorption_of_a_small_sphere_in_water_um2_per_um3": {"400 to 700 nm": 7.0, "700 to 1350 nm": 1.5}, "mean_interband_ε2_from_800_to_2500_nm": 40}, "ground_state": {"method": "r²SCAN", "program": "dft", "energy_above_hull_meV_per_atom": 37, "magnetic_order": "none"}, "notes_on_the_results": {"notes": ["The free electrons' plasma energy is 8.32 eV (8.5 across c and 8.0 along c). With the transitions between bands, the lowest plasmon lies at 10.19 eV, where the mean ε₁ rises through zero and ε₂, with the free electrons' part, is 1.2.", "Up to 8 eV, the mean ε₂ of the transitions between bands has a local peak of 3.2 at 5.3 eV. It is already over 1 at 0.3 eV, the lowest energy that is looked at, so no onset is given. A clear window, in which it stays under 1 just above the plasmon, is looked for only where the plasmon lies under 5 eV.", "At 633 nm, depending on the polarisation, it reflects 81% across c and 85% along c, a contrast of 4 points.", "The absorption of a small sphere of it in water has no strong, clear peak between 0.5 and 5 eV, but rises to 173 μm² per μm³ by 5 eV. The sphere's plasmon needs ε₁ near −3.5 and a small ε₂."]}, "run_times": {"this_property": ["r²SCAN single point with independent-particle optics (10 atoms, 289 k-points, 151 bands, k·p interpolation between the k-points): 2.3 min on 4 vCPUs (AMD EPYC)."]}}